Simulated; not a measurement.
{"formula": "Ti5CrRu4", "space_group": "P4/mmm", "property": "Mössbauer parameters", "of": {"nucleus": "99Ru"}, "method": {"name": "r²SCAN", "program": "dft", "known_error": "In our tests its isomer shifts missed 11 measured ones by 0.06 mm/s on average, of a range of 1.9."}, "notes": ["The parameters are for atoms at rest. Velocities are for the γ ray of 89.4 keV. The coupling is eQVzz, for the excited level's tabulated quadrupole moment Q of +231 mb (Stone, IAEA, INDC(NDS)-0833, 2021). A site's number counts its element's sites in the structure's order.", "The hyperfine field rests on the calculated magnetic order, leaves out its orbital and dipolar parts, which can be as large, and isn't given as a value. In our tests on two oxides, with parallel spins, it was 0.9 and 2.9 times the measured one.", "The isomer shift is against Ru metal, from the density at the nucleus by a straight line that is fitted to the measured shifts of 11 sites. Four of those are complex ions, which we calculated in salts of our own choice. We haven't compared this nucleus's calculated couplings with measured ones.", "The gradients are those of the magnetic state, whose order, uneven filling of the orbitals or slight distortion can give a site a gradient or an asymmetry that the structure's symmetry forbids.", "The remaining notes are on the crystal's structure and ground state.", "r²SCAN puts the magnetic metals Cr, Fe and Co too low in energy beside many of their compounds, so one that has been made can seem unstable, most of all where that element is among its competing phases.", "r²SCAN can give a metal moments that are too large, or that the real one lacks, and can choose the wrong order."], "structure": {"cell": {"a": 3.061, "c": 15.4}, "sites": [["Ti", "1a", 0, 0, 0], ["Ti", "2g", 0, 0, 0.2], ["Ti", "2g", 0, 0, 0.3987], ["Cr", "1d", 0.5, 0.5, 0.5], ["Ru", "2h", 0.5, 0.5, 0.0996], ["Ru", "2h", 0.5, 0.5, 0.2988]], "relaxed_in": "r²SCAN", "starting_structure": "a calculated one from the Alexandria database"}, "values": {"sites": {"Ru1": {"isomer_shift_mm_per_s": 0.04, "quadrupole_coupling_mm_per_s": 0.0, "Vzz_1e21_V_per_m2": 0.046, "asymmetry": 0, "Vzz_axis": "along c", "contact_hyperfine_field_T": null}, "Ru2": {"isomer_shift_mm_per_s": 0.05, "quadrupole_coupling_mm_per_s": -0.06, "Vzz_1e21_V_per_m2": -0.8, "asymmetry": 0, "Vzz_axis": "along c", "contact_hyperfine_field_T": null}}, "mean_isomer_shift_mm_per_s": 0.04}, "ground_state": {"method": "r²SCAN", "program": "dft", "energy_above_hull_meV_per_atom": 18, "magnetic_order": "ferromagnetic"}, "notes_on_the_results": {"notes": ["At Ru1 the calculation gives a contact hyperfine field of −0.1 T, counted as positive along the crystal's net spin moment.", "At Ru2 the calculation gives a contact hyperfine field of +0.2 T, counted as positive along the crystal's net spin moment.", "By Löwdin's projections, Ru1's d orbitals hold 7.43 electrons, and dxy + dx²−y² − (dxz + dyz)/2 − dz² is −0.01, with z along the axis of Vzz; Ru2's d orbitals hold 7.44 electrons, and dxy + dx²−y² − (dxz + dyz)/2 − dz² is 0.00, with z along the axis of Vzz. These counts move charge from anions to cations, so they compare only between sites with like neighbours, and to about 0.03 electron. A positive imbalance makes Vzz more positive, but uneven p orbitals, which aren't counted, often outweigh it."]}, "run_times": {"this_property": ["r²SCAN single point with electric field gradients, 2 runs (10 atoms, spin-polarised): 28 s (1,350 k-points) and 78 s (2,888 k-points) on 16 vCPUs (AMD EPYC).", "r²SCAN single point (10 atoms, 676 k-points, spin-polarised): 29 s on 16 vCPUs (AMD EPYC).", "Together these used 36 vCPU-minutes."]}}